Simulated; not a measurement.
{"material": "amorphous SiO₂/largely crystalline HfO₂ with an oxide layer of 50% Ce and 50% Cs, at 3.6×10¹⁴ cations/cm²", "family": "thinner and thicker dipole layers between amorphous silica and largely crystalline hafnia", "design": {"dopant": "Ce", "codopant": "Cs", "share": 50, "cations": 4}, "added_cations_1e14_per_cm2": {"Ce": 1.81, "Cs": 1.81}, "method": "Learned potentials made this structure. NEP89 quenched the two films, and PET-MAD relaxed them, and then, with every mass set to 25 u, melted the middle of the stack at 5000 K, held it at 3200 K for 4.5 ps, cooled it to 1400 K in 9 ps and then to 100 K, and relaxed it. r²SCAN at 500 eV (PAW, Γ point, dipole correction) then relaxed it for up to 12 steps, towards 0.12 eV/Å. Atoms tagged 0 stayed where the potentials put them, and those tagged 2 moved as one body. The undoped stacks' and crystalline oxides' values were calculated beforehand in the DFT code, with the same PAW files. A threshold shift is the vacuum step of a blank, which is the same stack with a layer of HfO₂, less this stack's. The blank's layer has as many cations as this one. What HSE06 adds to the blank is taken from a blank with eight. No cell was tested for whether bonds still join the silica to the hafnia.", "check_against_measurements": "At this dose the method failed its check. With La, Al and Y, mean shifts from the blank were 0.165 V off, where predicting no shift gives 0.166, though the three came out in the measured order. From the stack with no layer, which wasn't the check's zero, they were 0.05 V off. The measured values were interpolated or scaled from other doses, and the other elements and quantities are unchecked at this one. No measured shift was compared for Ce. No measured shift was compared for Cs.", "limits": "There is no silicon channel, gate metal or fixed charge, and the layer was put at the interface by hand. The potentials have no explicit long-range electrostatics. PET-MAD's energies favour large dipoles more than r²SCAN's do, so it probably exaggerates differences between layers. The slab's free faces can set its gap. The melt's height is fixed by an assumed volume for each oxide, which the added thickness mostly repeats.", "note": "This is one small glass. Its step scatters from glass to glass by 0.6 to 1.2 V, depending on the layer, so only the mean of many is a prediction. A state's shares are as the DFT code divides it among the atoms, and another division would give other shares.", "zero_of_the_shifts": "The blank only adds HfO₂ to HfO₂, which should shift nothing, yet its vacuum step lies 0.21 ± 0.05 V from that of the stack with no layer, for an unknown cause. So the zero of these shifts is unsure by about that much, and those from the blank were mostly more negative than the measured ones.", "threshold_shift_of_all_cells_V": {"mean": -0.886, "standard_error": 0.075, "cells": 119, "mean_from_the_stack_with_no_layer": -0.658}, "r2SCAN": {"vacuum_step_hafnia_less_silica_eV": -0.112, "slab_gap_eV": 1.884, "highest_filled_state_shares": {"O": 0.95, "Si": 0.0, "Hf": 0.04, "Ce": 0.0, "Cs": 0.0}, "lowest_empty_state_shares": {"O": 0.04, "Si": 0.0, "Hf": 0.0, "Ce": 0.96, "Cs": 0.0}, "threshold_shift_V": -0.948, "largest_force_left_eV_per_angstrom": 0.101, "dopants": {"Ce": {"effective_coordination_number": 4.35, "oxygen_bond_angstrom": 2.21, "share_of_its_oxygens_on_Si": 0.75, "share_of_its_oxygens_on_Hf": 0.12}, "Cs": {"effective_coordination_number": 9.77, "oxygen_bond_angstrom": 3.234, "share_of_its_oxygens_on_Si": 0.84, "share_of_its_oxygens_on_Hf": 0.24}}, "Si_O_Si_bridges": 43, "oxygens_on_one_Si": 10, "O_O_bonds": 0}, "structure_from_the_learned_potentials": {"cell_angstrom": [10.5, 10.5, 28.0], "elements": "O O Si O O O O Si Si O O Si O O O Si O O Si Si Si O O Si O O O Si O O Si Si O O O O O Si Si O O O Si Si O O Si O O Si O O O O O O O O O Si O Si Si O O O O Si Si O O Si Hf O O O Hf Hf O O O Hf O Hf O Hf Hf O O Hf Hf O O O O Hf O O O O Hf Hf O Hf Hf O O O O O O O O O Hf Hf Hf Hf O O O O O Hf O O Hf O O O O Hf O O O Hf Hf O O O Hf O O O O Ce Cs Ce O O O O Cs", "tags": "100010111010110001101101111100110011101101010001000101011110010100001000112212121111212222222122211212122112112211121222122111111112122211221221111111111", "positions_angstrom": [[7.272, 2.352, 12.419], [0.514, 7.755, 7.961], [7.578, 5.099, 5.999], [5.448, 2.96, 7.354], [0.185, 1.86, 10.726], [6.96, 9.418, 5.782], [1.413, 5.93, 15.459], [7.372, 4.011, 12.558], [3.116, 9.628, 9.972], [1.35, 4.02, 5.415], [2.7, 0.439, 10.884], [0.034, 3.964, 6.399], [1.243, 0.898, 13.003], [6.334, 10.347, 12.624], [3.249, 5.728, 5.645], [6.077, 6.374, 8.253], [7.47, 6.648, 5.426], [9.619, 6.164, 9.443], [9.716, 0.61, 10.176], [3.808, 7.034, 6.409], [6.949, 0.992, 11.65], [7.645, 4.378, 14.106], [5.039, 7.69, 5.581], [0.118, 0.89, 14.238], [2.996, 7.167, 17.258], [0.305, 10.016, 10.698], [5.903, 1.365, 10.428], [5.077, 5.078, 10.706], [6.71, 7.757, 7.686], [0.316, 5.029, 7.591], [5.26, 0.644, 9.123], [6.276, 8.933, 13.506], [4.504, 6.445, 7.783], [2.979, 3.756, 7.486], [8.072, 0.288, 17.156], [3.023, 8.378, 10.979], [1.872, 8.661, 15.265], [4.164, 3.02, 8.31], [1.419, 7.284, 14.557], [9.788, 9.985, 13.937], [4.05, 3.232, 5.162], [1.566, 6.02, 9.816], [5.555, 2.891, 5.747], [1.205, 0.726, 11.413], [9.461, 0.794, 8.593], [3.743, 1.508, 8.719], [9.966, 0.881, 7.064], [4.693, 9.712, 9.562], [0.534, 10.145, 6.751], [2.902, 4.169, 5.895], [2.411, 9.718, 8.491], [6.081, 6.038, 9.818], [6.595, 4.036, 5.235], [8.295, 0.461, 10.904], [0.008, 2.388, 6.787], [0.138, 5.446, 18.838], [6.027, 9.217, 15.075], [4.001, 6.017, 11.454], [2.373, 7.151, 13.19], [0.559, 6.25, 8.602], [9.084, 4.483, 5.834], [9.391, 8.493, 13.356], [1.488, 8.949, 7.405], [4.524, 3.935, 9.642], [8.576, 0.774, 6.254], [6.12, 1.372, 5.572], [6.996, 5.216, 7.535], [7.029, 0.372, 6.508], [3.631, 7.426, 12.168], [2.605, 8.134, 6.519], [6.599, 0.377, 8.133], [6.583, 7.89, 6.062], [1.572, 1.932, 17.402], [8.096, 7.274, 17.128], [6.486, 5.522, 22.829], [1.567, 0.274, 21.023], [4.224, 3.757, 18.696], [2.678, 9.021, 21.305], [10.292, 7.406, 14.217], [9.344, 3.773, 20.825], [5.644, 3.764, 17.118], [1.656, 5.53, 17.449], [4.983, 8.097, 12.866], [9.527, 3.784, 18.591], [4.044, 2.024, 22.794], [1.91, 8.986, 17.239], [0.092, 0.271, 22.411], [4.097, 0.275, 20.829], [9.292, 2.024, 22.785], [2.681, 2.024, 21.314], [7.928, 5.522, 21.302], [9.291, 5.527, 22.781], [6.487, 9.017, 22.83], [2.9, 1.98, 19.154], [1.235, 2.022, 22.838], [5.342, 0.268, 22.414], [4.094, 3.771, 20.83], [0.504, 7.572, 17.642], [5.613, 0.506, 17.032], [6.813, 3.77, 21.023], [4.356, 7.267, 18.681], [5.341, 7.269, 22.408], [0.332, 4.713, 13.176], [5.342, 3.77, 22.415], [7.93, 2.021, 21.307], [8.112, 5.496, 19.11], [2.79, 3.691, 17.245], [1.564, 3.772, 21.024], [5.448, 5.496, 18.977], [5.654, 7.14, 17.029], [9.342, 7.271, 20.818], [6.814, 0.27, 21.02], [0.33, 3.783, 16.889], [9.607, 2.14, 14.158], [6.802, 2.07, 17.54], [0.089, 3.772, 22.413], [6.688, 9.051, 16.967], [2.678, 5.524, 21.308], [1.234, 5.524, 22.832], [9.346, 0.276, 20.823], [9.732, 8.003, 11.865], [4.092, 7.269, 20.824], [6.487, 2.018, 22.834], [4.306, 0.308, 18.672], [8.115, 2.082, 19.133], [0.113, 2.08, 18.789], [9.354, 0.336, 18.702], [5.444, 2.056, 19.022], [2.973, 0.334, 17.152], [2.93, 5.48, 19.167], [5.513, 9.057, 18.65], [0.089, 7.271, 22.405], [8.487, 9.011, 19.168], [1.561, 7.272, 21.013], [4.044, 9.02, 22.78], [7.928, 9.021, 21.3], [6.79, 5.514, 17.493], [7.764, 8.274, 13.472], [6.812, 7.271, 21.012], [1.236, 9.019, 22.83], [9.381, 7.193, 18.668], [9.293, 9.022, 22.775], [4.042, 5.524, 22.785], [8.163, 3.812, 17.058], [5.915, 4.403, 11.902], [9.767, 4.183, 14.782], [4.016, 1.142, 14.431], [10.372, 5.999, 11.422], [2.989, 9.029, 19.126], [8.533, 4.677, 11.665], [0.995, 1.176, 15.571], [0.517, 10.293, 17.873], [8.226, 3.438, 9.23]]}, "structure_after_r2SCAN": {"cell_angstrom": [10.5, 10.5, 28.0], "elements": "O O Si O O O O Si Si O O Si O O O Si O O Si Si Si O O Si O O O Si O O Si Si O O O O O Si Si O O O Si Si O O Si O O Si O O O O O O O O O Si O Si Si O O O O Si Si O O Si Hf O O O Hf Hf O O O Hf O Hf O Hf Hf O O Hf Hf O O O O Hf O O O O Hf Hf O Hf Hf O O O O O O O O O Hf Hf Hf Hf O O O O O Hf O O Hf O O O O Hf O O O Hf Hf O O O Hf O O O O Ce Cs Ce O O O O Cs", "tags": "100010111010110001101101111100110011101101010001000101011110010100001000112212121111212222222122211212122112112211121222122111111112122211221221111111111", "positions_angstrom": [[7.059, 2.257, 12.542], [0.514, 7.755, 7.961], [7.578, 5.099, 5.999], [5.448, 2.96, 7.354], [0.23, 1.815, 10.716], [6.96, 9.418, 5.782], [1.24, 5.689, 15.194], [7.26, 3.907, 12.704], [3.135, 9.587, 9.941], [1.35, 4.02, 5.415], [2.725, 0.378, 10.873], [0.034, 3.964, 6.399], [1.201, 0.645, 12.946], [6.284, 10.202, 12.501], [3.249, 5.728, 5.645], [6.077, 6.374, 8.253], [7.47, 6.648, 5.426], [9.641, 6.08, 9.452], [9.71, 0.604, 10.17], [3.808, 7.034, 6.409], [6.899, 0.938, 11.656], [7.424, 4.287, 14.256], [5.039, 7.69, 5.581], [-0.037, 0.649, 14.064], [2.914, 6.862, 16.93], [0.288, 9.964, 10.6], [5.889, 1.347, 10.419], [5.09, 5.042, 10.678], [6.71, 7.757, 7.686], [0.316, 5.029, 7.591], [5.253, 0.637, 9.114], [6.216, 8.752, 13.326], [4.504, 6.445, 7.783], [2.979, 3.756, 7.486], [8.015, 0.016, 16.822], [2.978, 8.292, 10.864], [1.654, 8.436, 15.017], [4.164, 3.02, 8.31], [1.259, 7.054, 14.33], [9.626, 9.762, 13.727], [4.05, 3.232, 5.162], [1.619, 5.994, 9.757], [5.555, 2.891, 5.747], [1.208, 0.624, 11.356], [9.461, 0.794, 8.593], [3.743, 1.508, 8.719], [9.966, 0.881, 7.064], [4.706, 9.69, 9.531], [0.534, 10.145, 6.751], [2.902, 4.169, 5.895], [2.411, 9.718, 8.491], [6.085, 6.033, 9.815], [6.595, 4.036, 5.235], [8.304, 0.533, 10.932], [0.008, 2.388, 6.787], [0.014, 5.128, 18.569], [6.06, 8.958, 14.892], [3.938, 5.904, 11.37], [2.222, 6.969, 12.966], [0.559, 6.25, 8.602], [9.084, 4.483, 5.834], [9.273, 8.299, 13.08], [1.488, 8.949, 7.405], [4.55, 3.907, 9.628], [8.576, 0.774, 6.254], [6.12, 1.372, 5.572], [6.996, 5.216, 7.535], [7.029, 0.372, 6.508], [3.536, 7.312, 12.043], [2.605, 8.134, 6.519], [6.599, 0.377, 8.133], [6.583, 7.89, 6.062], [1.475, 1.654, 17.157], [8.065, 6.865, 16.751], [6.357, 5.196, 22.504], [1.438, -0.052, 20.698], [4.124, 3.438, 18.362], [2.549, 8.695, 20.98], [10.144, 7.117, 13.888], [9.215, 3.446, 20.5], [5.507, 3.4, 16.752], [1.527, 5.253, 17.191], [4.868, 7.983, 12.733], [9.393, 3.473, 18.295], [3.915, 1.698, 22.469], [1.805, 8.688, 17.0], [-0.037, -0.056, 22.086], [3.968, -0.051, 20.504], [9.164, 1.698, 22.46], [2.552, 1.698, 20.989], [7.799, 5.195, 20.977], [9.162, 5.2, 22.456], [6.359, 8.691, 22.505], [2.785, 1.668, 18.848], [1.106, 1.696, 22.513], [5.214, -0.058, 22.09], [3.966, 3.445, 20.505], [0.426, 7.233, 17.389], [5.534, 0.148, 16.787], [6.685, 3.443, 20.698], [4.275, 6.94, 18.36], [5.212, 6.943, 22.083], [0.553, 4.456, 12.956], [5.213, 3.444, 22.09], [7.801, 1.695, 20.982], [7.975, 5.174, 18.769], [2.673, 3.379, 16.919], [1.436, 3.446, 20.699], [5.339, 5.146, 18.584], [5.604, 6.865, 16.749], [9.213, 6.944, 20.493], [6.685, -0.056, 20.695], [0.202, 3.542, 16.576], [9.548, 1.959, 13.87], [6.702, 1.749, 17.24], [-0.04, 3.446, 22.088], [6.666, 8.735, 16.808], [2.549, 5.197, 20.983], [1.105, 5.198, 22.507], [9.217, -0.051, 20.498], [9.72, 7.904, 11.6], [3.963, 6.943, 20.499], [6.358, 1.692, 22.509], [4.205, -0.011, 18.373], [7.995, 1.752, 18.838], [-0.016, 1.775, 18.473], [9.24, 0.027, 18.397], [5.328, 1.752, 18.714], [2.862, 0.04, 16.848], [2.817, 5.165, 18.844], [5.41, 8.735, 18.413], [-0.04, 6.945, 22.08], [8.271, 8.68, 18.761], [1.432, 6.946, 20.688], [3.916, 8.694, 22.455], [7.799, 8.694, 20.975], [6.696, 5.159, 17.084], [7.657, 8.03, 13.121], [6.683, 6.945, 20.688], [1.107, 8.692, 22.505], [9.257, 6.85, 18.346], [9.164, 8.696, 22.45], [3.914, 5.198, 22.46], [8.043, 3.441, 16.793], [5.944, 4.401, 11.867], [9.757, 4.017, 14.468], [3.982, 1.153, 14.269], [10.476, 5.878, 11.41], [2.893, 8.705, 18.815], [8.607, 4.471, 12.008], [0.739, 0.852, 15.447], [0.43, 9.921, 17.72], [8.238, 3.49, 9.357]]}, "run_times": ["melt and quench of 2 cells with the learned potential PET-MAD, 64 runs (153 atoms): 3,071 to 5,132 s each on 4 vCPUs (AMD EPYC, Intel Xeon).", "r²SCAN relaxation, 125 runs (153 atoms): 310 to 4,930 s each on 16 vCPUs (AMD EPYC, Intel Xeon).", "HSE06 single point, 4 runs (153 atoms): 398 to 984 s each on 16 vCPUs (AMD EPYC, Intel Xeon).", "r²SCAN relaxation, with no result as it passed its time limit: 21,604 s on 16 vCPUs (AMD EPYC)."]}